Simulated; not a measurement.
{"formula": "Nb15MoO40F", "space_group": "C2", "property": "band gap", "method": {"name": "HSE06, without phonons or spin–orbit coupling, but for the values that name the coupling", "program": "dft", "known_error": "In our tests on 25 oxides of early transition metals to which it gave 2 to 4 eV, HSE06 missed the measured gap, mostly an edge of absorption, by 0.4 eV on average, and was usually too wide."}, "notes": ["Coordinates of k are in the reciprocal axes of the conventional cell."], "structure": {"cell": {"a": 22.294, "b": 3.861, "c": 20.269, "beta": 114.35}, "sites": [["Nb", "2a", 0, 0, 0], ["Nb", "4c", 0.0051, 0.004, 0.2713], ["Nb", "4c", 0.0984, 0.5077, 0.6873], ["Nb", "4c", 0.13, 1.0041, 0.9217], ["Nb", "4c", 0.1355, 0.9523, 0.1935], ["Nb", "4c", 0.1403, 0.9916, 0.4652], ["Nb", "4c", 0.2288, 0.4969, 0.6109], ["Nb", "4c", 0.2349, 0.5021, 0.8834], ["Mo", "2b", 0, 0.2497, 0.5], ["O", "4c", 0.0117, 0.5027, 0.7174], ["O", "4c", 0.0187, 0.501, 0.5783], ["O", "4c", 0.0663, 1.0018, 0.8246], ["O", "4c", 0.0661, 0.9899, 0.0968], ["O", "4c", 0.0697, -0.0025, 0.2388], ["O", "4c", 0.0683, 1.005, 0.9628], ["O", "4c", 0.0708, 1.0021, 0.5128], ["O", "4c", 0.0711, 0.9989, 0.3762], ["O", "4c", 0.0733, 1.0035, 0.6859], ["O", "4c", 0.1376, 0.4866, 0.199], ["O", "4c", 0.1492, 0.5025, 0.9173], ["O", "4c", 0.1513, 0.4982, 0.4935], ["O", "4c", 0.1549, 0.502, 0.6414], ["O", "4c", 0.1578, 0.5026, 0.7801], ["O", "4c", 0.2043, 1.0021, 0.0218], ["O", "4c", 0.2063, -0.0043, 0.1589], ["O", "4c", 0.2079, 0.993, 0.2985], ["O", "4c", 0.2083, 1.001, 0.4354], ["O", "4c", 0.2112, 0.9984, 0.584], ["O", "4c", 0.2108, 1.0022, 0.8857], ["F", "2a", 0, 0.4992, 0]], "relaxed_in": "r²SCAN", "starting_structure": "a calculated one from the Materials Project"}, "values": {"band_gap_eV": 3.3, "gap_type": "indirect", "valence_top_at": "zone-boundary point k = (0.5, 0.5, −0.5)", "conduction_bottom_at": "Γ", "least_direct_gap_eV": 3.45, "least_direct_gap_at": "zone-boundary point k = (1, 0, −0.5)", "band_gap_with_spin_orbit_eV": 3.29}, "ground_state": {"method": "r²SCAN", "program": "dft", "energy_above_hull_meV_per_atom": 16, "band_gap_eV": 2.35, "magnetic_order": "none"}, "notes_on_the_results": {"notes": ["The gap with spin–orbit coupling is HSE06's, less the 0.01 eV that the coupling takes from the gap in r²SCAN on this structure."]}, "run_times": {"this_property": ["HSE06 single point with band energies (57 atoms, 12 k-points, bands at 5 k-points): 2.3 min on 32 vCPUs (AMD EPYC).", "r²SCAN+SOC single point with band energies (57 atoms, 12 k-points, with a search for the band edges over many further k-points): 5.8 min on 16 vCPUs (AMD EPYC).", "Together these used 2.8 vCPU-hours.", "Of these, the runs added for a study of the band edges with spin–orbit coupling (methods run: r²SCAN+SOC) used 92 vCPU-minutes.", "A calculation may also rest on runs that weren't added for it."]}}